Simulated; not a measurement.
{"formula": "Sr2AlSiP", "space_group": "P2_1/m", "property": "Seebeck coefficient against doping and temperature", "of": {"carriers": "electrons"}, "method": {"name": "Boltzmann equation at a constant relaxation time, on r²SCAN's bands with spin–orbit coupling and without rVV10", "program": "The DFT code and BoltzTraP2 26.3.1", "known_error": "In our tests on 18 doped crystals with gaps under 1 eV in r²SCAN, it missed 76 measured coefficients by 24 μV/K in the median, and nine in ten by under 100. Our checks add no k-points between the lines that a note describes, so a value can occasionally be off by several times what they show, above all where many bands cross near an edge, as in a supercell."}, "notes": ["The undoped values hang on the gap, and the coefficient above all on the assumption that electrons and holes have the same relaxation time. At 300 K they hold only for a perfect crystal, since a real one's defects can outnumber so few carriers.", "Each mass is that of one parabolic band with as many electrons and the same conductivity or Seebeck coefficient. Those are of the electrons alone, and count the undoped crystal's own among them.", "The values without an axis are for grains of all orientations side by side. In so low a symmetry the axes are the conductivity's principal ones, which are found anew at each doping and temperature.", "While one sign of carrier conducts, the coefficient depends on how the relaxation time changes with energy, and not on its length. The second set of values has scattering in proportion to the density of states, which in doped crystals missed measurements by more, nearly always falling short, and sometimes had the wrong sign.", "The highest power factor is sought among the dopings of 10¹⁷ to 10²¹ per cm³ that give the coefficient the carriers' own sign, and leave the Fermi level within 0.5 eV of the gap.", "Doping only moves the Fermi level in the static crystal's bands, which is crude at 10²¹ per cm³. Phonon drag and polarons are left out, and whether the crystal can be so doped or so heated isn't calculated."], "caution": "Some of these results are doubtful; see the notes after them.", "values": {"net_doping_per_cm3": [1e+18, 1e+19, 1e+20, 1e+21], "seebeck_coefficient_microvolt_per_K": {"300 K": [-550, -353, -167, -44], "600 K": [-137, -418, -244, -80], "900 K": [39, -133, -278, -108]}, "seebeck_coefficient_with_scattering_by_density_of_states_microvolt_per_K": {"300 K": [-501, -305, -127, -7], "600 K": [224, -316, -196, -45], "900 K": [219, 132, -207, -80]}, "seebeck_coefficient_by_axis_microvolt_per_K": {"best conducting": {"300 K": [-555, -359, -174, -56], "600 K": [null, -420, -258, -97], "900 K": [113, -60, -291, -126]}, "second": {"300 K": [-545, -348, -160, -22], "600 K": [-436, -416, -225, -45], "900 K": [-214, -327, -258, -69]}, "third": {"300 K": [-540, -344, -162, -41], "600 K": [-180, -414, -240, -70], "900 K": [-55, -156, -271, -96]}}, "conductivity_over_relaxation_time_1e18_per_ohm_m_s": {"300 K": [0.055, 0.55, 5.2, 37], "600 K": [0.13, 0.48, 4.5, 34], "900 K": [0.89, 0.92, 3.9, 31]}, "conductivity_over_relaxation_time_by_axis_1e18_per_ohm_m_s": {"best conducting": {"300 K": [0.082, 0.81, 7.9, 66], "600 K": [0.25, 0.77, 7.3, 63], "900 K": [2.0, 1.8, 6.9, 60]}, "second": {"300 K": [0.066, 0.66, 6.2, 35], "600 K": [0.096, 0.52, 4.9, 29], "900 K": [0.48, 0.66, 3.8, 24]}, "third": {"300 K": [0.018, 0.18, 1.6, 11], "600 K": [0.037, 0.15, 1.4, 9.9], "900 K": [0.24, 0.27, 1.2, 8.7]}}, "undoped_seebeck_coefficient_microvolt_per_K": {"300 K": 150, "600 K": 88, "900 K": 58}, "undoped_seebeck_coefficient_with_scattering_by_density_of_states_microvolt_per_K": {"300 K": 619, "600 K": 329, "900 K": 225}, "undoped_seebeck_coefficient_by_axis_microvolt_per_K": {"best conducting": {"300 K": 363, "600 K": 199, "900 K": 130}, "second": {"300 K": -480, "600 K": -272, "900 K": -190}, "third": {"300 K": -18, "600 K": -41, "900 K": -49}}, "undoped_conductivity_over_relaxation_time_1e18_per_ohm_m_s": {"300 K": 0.00065, "600 K": 0.13, "900 K": 0.91}, "undoped_conductivity_over_relaxation_time_by_axis_1e18_per_ohm_m_s": {"best conducting": {"300 K": 0.0014, "600 K": 0.28, "900 K": 2.0}, "second": {"300 K": 0.00041, "600 K": 0.073, "900 K": 0.47}, "third": {"300 K": 0.00019, "600 K": 0.035, "900 K": 0.24}}, "undoped_carriers_of_each_sign_per_cm3": {"300 K": 4600000000000000.0, "600 K": 1e+18, "900 K": 8.6e+18}, "fermi_level_above_the_conduction_band_bottom_eV": {"300 K": [-0.1, -0.04, 0.03, 0.2], "600 K": [-0.24, -0.14, -0.01, 0.18], "900 K": [-0.27, -0.24, -0.08, 0.16]}, "conductivity_mass_in_electron_masses": {"300 K": [0.51, 0.51, 0.54, 0.75], "600 K": [0.6, 0.61, 0.63, 0.83], "900 K": [0.71, 0.71, 0.73, 0.91]}, "seebeck_mass_in_electron_masses": {"300 K": [1.5, 1.5, 1.5, 1.5], "600 K": [1.5, 1.5, 1.5, 1.4], "900 K": [1.5, 1.5, 1.4, 1.3]}, "highest_power_factor_over_relaxation_time_1e10_W_per_m_K2_s": {"300 K": 15, "600 K": 32, "900 K": 44}, "doping_at_that_power_factor_per_cm3": {"300 K": 1e+20, "600 K": 3e+20, "900 K": 4e+20}, "seebeck_coefficient_at_that_power_factor_microvolt_per_K": {"300 K": -151, "600 K": -164, "900 K": -170}, "gap_of_these_bands_eV": 0.44}, "structure": {"cell": {"a": 7.519, "b": 4.224, "c": 9.289, "beta": 107.19}, "sites": [["Sr", "2e", 0.1755, 0.25, 0.401], ["Sr", "2e", 0.2292, 0.25, 0.9617], ["Al", "2e", 0.507, 0.25, 0.7311], ["Si", "2e", 0.6772, 0.25, 0.3025], ["P", "2e", 0.8231, 0.25, 0.8237]], "relaxed_in": "r²SCAN+rVV10", "starting_structure": "a calculated one from the Alexandria database"}, "ground_state": {"method": "r²SCAN+rVV10", "program": "dft", "energy_above_hull_meV_per_atom": 78, "magnetic_order": "none"}, "notes_on_the_results": {"notes": ["The undoped crystal's own electrons and holes change the coefficient by 10 μV/K or more up to 10¹⁹ per cm³ at 600 K and up to 10²⁰ at 900 K, and the second set's often at heavier doping and lower temperature too. Those values, of which some even have their sign reversed, hang on the gap, and on giving electrons and holes the same relaxation time. r²SCAN usually makes a gap too narrow. HSE06 gives these bands a gap of 0.73 eV.", "The bands have a gap of 0.44 eV, against a gap of 0.45 eV without spin–orbit coupling.", "Within 0.3 eV of their bottom, the conduction bands have minima at a point near k = (0.35, 0.46, −0.29) (4 valleys). Here k is in the reciprocal axes of the conventional cell. Valleys with a barrier of under 15 meV between them count as one. Where two bands cross, the interpolation can make the crossing look like a valley.", "The sums count the calculated bands' states within 1.2 eV of the band edges, with BoltzTraP2's limit on the Fermi function's argument (fd._FD_XMAX) set to 60. For the second set, our script finds the mean squared velocity at each energy in bins of 0.005 meV, on up to eight randomly shifted k-meshes.", "BoltzTraP2 interpolated the bands from 1,565 k-points that symmetry leaves distinct, and misses further points near the edges by about 2 meV. The crystal's lattice planes lie up to 8.9 Å apart, so each k-point near a band edge was put on a line of 12 across the zone, at right angles to those planes. As a check, the sums were repeated with lines of half as many, and with a Fourier series that is smoother from one line to the next, each time with other random shifts. That changes the given tables of Seebeck coefficients and conductivities by 4% or less, with a coefficient's size taken as at least 86 μV/K and at most 500. Any that it changes by over 5%, or doesn't give, is null, as is an axis's coefficient wherever its conductivity is. So is any mass or power factor that rests on one, or itself changes by over 10%, or whose best doping isn't settled.", "The remaining notes are on the crystal's structure and ground state.", "In r²SCAN+rVV10, a gap as narrow as this crystal's is often half the real one, or less."]}, "run_times": {"this_property": ["r²SCAN single point, 2 runs (10 atoms): 7 s (36 k-points) and 14 s (144 k-points) on 4 vCPUs (AMD EPYC).", "r²SCAN single point with band energies (10 atoms, 84 k-points, bands at 142 k-points): 9 s on 16 vCPUs (AMD EPYC).", "r²SCAN single point with band energies, 3 runs (10 atoms, 84 k-points): from 13 s (bands at 15 k-points) to 14 s (bands at 30 k-points) on 4 vCPUs (AMD EPYC), summing to 41 s.", "r²SCAN+SOC single point with band energies, 4 runs (10 atoms, 72 k-points): from 11 s (bands at 46 k-points) to 26 s (bands at 261 k-points) on 16 vCPUs (Intel Xeon), summing to 80 s.", "r²SCAN+SOC single point with band energies, 5 runs (10 atoms, 72 k-points): from 41 s (bands at 204 k-points) to 3.1 min (bands at 205 k-points) on 16 vCPUs (Intel Xeon), summing to 8.3 min.", "BoltzTraP2, band interpolation and Boltzmann transport, 3 runs (10 atoms, 10 bands): from 33 s to 61 s (both of those: 1,565 irreducible k-points) on 4 vCPUs (AMD EPYC), summing to 2.4 min.", "BoltzTraP2, band interpolation and search for valleys (10 atoms, 10 bands, 547 irreducible k-points): 17 s on 4 vCPUs (Intel Xeon).", "Together these used 2.9 vCPU-hours."]}}